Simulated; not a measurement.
{"formula": "La6Rh2Sn", "space_group": "C2/m", "property": "relaxed structure and formation energy", "method": {"name": "r²SCAN", "program": "dft", "known_error": "On alloys and other crystals with few anions or none in our tests, it missed measured formation enthalpies by 0.05 eV per atom and volumes by 1.5% on average. Its competing phases and elements may have used any of our builds. Put on one zero, their energies agreed within 0.13 meV per atom in nine of ten, but about one magnetic run in fifty ended in another state."}, "notes": ["The values with spin–orbit coupling rest on a further run, with no atom moved. All the others leave it out.", "The hull is built from a list of measured and predicted phases of these elements, in the same method. Most of those were relaxed by a learned potential and then loosely by DFT, which in a few left the potential's cell as it was.", "In our tests the cohesive energies of 22 transition metals missed by 0.4 eV per atom on average, and a compound carries its elements' errors in proportion.", "The states at the Fermi level are averaged over about 0.1 eV.", "A label such as La1 counts that element's sites, in the structure's order.", "The formation energy is relative to double hcp La, fcc Rh and grey Sn.", "Our list of phases has no other structure of this formula, so none was compared.", "r²SCAN puts grey tin, the reference for Sn, about 0.1 eV per atom too far below white tin, the metal (against the real difference in Mehl et al., arXiv:2010.07168). So a metal's formation energy can be about 0.1 eV too high for each Sn atom, as our fit to measured intermetallics also finds, with a wide scatter. That changes its energy above the hull only where elemental Sn is a competing phase."], "values": {"formation_energy_eV_per_atom": -0.589, "energy_above_hull_meV_per_atom": 90, "cohesive_energy_eV_per_atom": 4.78, "band_gap_eV": 0.0, "states_at_fermi_level_per_eV_per_atom": 0.84, "unenhanced_sommerfeld_coefficient_mJ_per_K2_per_mol_of_atoms": 1.98, "density_g_per_cm3": 7.22, "volume_Å3_per_atom": 29.6, "magnetic_order": "none", "formation_energy_with_spin_orbit_eV_per_atom": -0.587, "band_gap_with_spin_orbit_eV": 0.0, "states_at_fermi_level_with_spin_orbit_per_eV_per_atom": 0.84, "dimensions_of_bonding": 3, "is_polar": false, "nearest_neighbours_Å": {"La–Rh": 2.53, "La–Sn": 3.42}, "neighbours": {"La1": "3 Rh (1 at 2.94 and 2 at 3.10 Å), 8 La at 3.31 to 3.85 Å and 1 Sn at 3.42 Å [1 more Rh at 3.82 Å]", "La2": "1 Rh at 2.53 Å, 3 Sn (2 at 3.47 and 1 at 3.60 Å) and 6 La (2 at 3.59, 2 at 3.78 and 2 at 3.85 Å)", "La3": "4 Rh (2 at 3.15, 1 at 3.21 and 1 at 3.80 Å) and 8 La at 3.31 to 3.85 Å", "Rh": "9 La (1 at 2.53, 6 at 2.94 to 3.21 and 2 at 3.80 to 3.82 Å) and 2 Rh at 3.40 Å", "Sn": "8 La (2 at 3.42, 4 at 3.47 and 2 at 3.60 Å) [distorted cube; 4 more La at 4.31 Å]"}, "lowest_mixture_of_other_formulas": [{"formula": "La7Rh3", "space_group": "P6_3mc", "share_of_atoms": 0.556, "formation_energy_eV_per_atom": -0.572, "structure_is_from": "the Materials Project"}, {"formula": "La5RhSn2", "space_group": "Pbam", "share_of_atoms": 0.444, "formation_energy_eV_per_atom": -0.812, "structure_is_from": "Alexandria"}], "energy_above_that_mixture_meV_per_atom": 90}, "structure": {"cell": {"a": 11.052, "b": 5.155, "c": 9.402, "beta": 95.9}, "sites": [["La", "4i", 0.0846, 0, 0.3608], ["La", "4i", 0.3023, 0, 0.888], ["La", "4i", 0.3956, 0, 0.3334], ["Rh", "4i", 0.2589, 0, 0.6187], ["Sn", "2a", 0, 0, 0]], "relaxed_in": "r²SCAN", "before_relaxation": {"source": "a calculated one from the Alexandria database", "space_group": "C2/m", "cell": {"a": 11.23, "b": 5.059, "c": 9.352, "beta": 94.29}, "sites": [["La", "4i", 0.0887, 0, 0.3594], ["La", "4i", 0.303, 0, 0.8929], ["La", "4i", 0.3968, 0, 0.327], ["Rh", "4i", 0.2558, 0, 0.6143], ["Sn", "2a", 0, 0, 0]]}}, "notes_on_the_results": {"notes": ["DFT reaches this structure both by itself and after a learned potential has taken the relaxation's first steps. No distortion of lower symmetry was looked for, except any that an order of spins or orbitals brings, so the crystal may be unstable against one.", "No lower state came from starting with parallel or opposed spins."]}, "run_times": {"relaxation_and_ground_state": ["The learned potential PET-MAD, first guess at the structure, which DFT may not use (9 atoms): 13 s on 4 vCPUs (Intel Xeon).", "r²SCAN single point, 3 runs (9 atoms): from 10 s (128 k-points, light settings) to 33 s (50 k-points, spin-polarised) on 4 vCPUs (AMD EPYC), summing to 72 s.", "r²SCAN single point, 9 runs: from 10 s (9 atoms, 128 k-points, spin-polarised, light settings) to 36 s (18 atoms, 64 k-points, spin-polarised, light settings) on 16 vCPUs, summing to 2.9 min.", "r²SCAN relaxation, 3 runs (9 atoms): from 8 s (160 k-points, 2 steps) to 13 s (160 k-points, 9 steps) on 16 vCPUs (AMD EPYC), summing to 30 s.", "r²SCAN single point with band energies (9 atoms, 180 k-points, bands at 242 k-points): 18 s on 16 vCPUs (AMD EPYC).", "r²SCAN single point with density of states (9 atoms, 81 k-points, 648-point k-mesh for the density of states): 10 s on 16 vCPUs (AMD EPYC).", "r²SCAN+SOC single point with density of states (9 atoms, 81 k-points, 648-point k-mesh for the density of states): 1.8 min on 16 vCPUs (Intel Xeon).", "Together these used 95 vCPU-minutes."]}}